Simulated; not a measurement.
{"formula": "DySCl", "space_group": "P2_1/c", "property": "electronic permittivity and Born charges", "method": {"name": "HSE06 perturbation theory, with the ions held, on the structure from r²SCAN", "program": "our DFT code", "known_error": "In our tests of HSE06 on 19 crystals without moments, the electronic permittivity was typically 2% from the measured one, and at worst 35% too low, but no tested crystal had 4f in the core."}, "notes": ["The indices and the reflectance, at normal incidence, hold well below the gap and above the vibrations, and the polarisability is by Clausius and Mossotti's relation. A single permittivity is a mean over directions, and the single index and the reflectance follow from the mean electronic permittivity. The principal indices are listed lowest first, and the birefringence is their spread.", "Tensors have x along a and y in the plane of a and b, and a Born tensor is that of the atom at its site's listed position, with a row for each direction of the field.", "The structure's stability wasn't tested in HSE06.", "The remaining notes are on the crystal's structure and ground state.", "Dy is calculated as trivalent, with its 4f electrons held in the core, so their moment and levels are left out. Its PAW file is pslibrary's, regenerated with an added f projector that was set by agreement with VASP.", "The gap in r²SCAN is usually too narrow, but the 4f levels that are left out, above all Pr's and Tb's, can really lie inside a wide gap, and make the real one narrower still."], "caution": "Some of these results are doubtful; see the notes after them.", "values": {"electronic_permittivity": 4.45, "refractive_index": 2.11, "principal_refractive_indices": [1.995, 2.162, 2.168], "birefringence": 0.173, "reflectance_below_the_gap": 0.127, "electronic_polarisability_Å3_per_formula_unit": 9.4, "electronic_permittivity_tensor": [[3.99, 0, -0.07], [0, 4.68, 0], [-0.07, 0, 4.69]], "born_charges_e": [{"site": "Dy", "mean": 3.7, "tensor": [[3.25, 0.17, -0.07], [-0.05, 3.98, -0.1], [-0.11, -0.18, 3.87]]}, {"site": "S", "mean": -2.28, "tensor": [[-1.48, -0.06, 0.24], [0.03, -2.7, 0.22], [0.24, 0.44, -2.66]]}, {"site": "Cl", "mean": -1.42, "tensor": [[-1.77, 0.64, -0.17], [0.65, -1.28, -0.37], [-0.14, -0.36, -1.21]]}]}, "structure": {"cell": {"a": 6.625, "b": 6.656, "c": 6.798, "beta": 100.98}, "sites": [["Dy", "4e", 0.1887, 0.0445, 0.2937], ["S", "4e", 0.0637, 0.7426, 0.5121], ["Cl", "4e", 0.4376, 0.167, 0.6607]], "relaxed_in": "r²SCAN", "starting_structure": "a calculated one from the Materials Project"}, "ground_state": {"method": "r²SCAN", "program": "our DFT code", "energy_above_hull_meV_per_atom": 0, "magnetic_order_without_4f_moments": "none"}, "notes_on_the_results": {"notes": ["The field's k-mesh was a little too coarse. So HSE06's response is corrected by two thirds of the change that r²SCAN shows from that mesh to a converged one, since HSE06's electronic permittivity changed by about that share in our tests. Uncorrected, the mean electronic permittivity is 4.37.", "The remaining notes are on the crystal's structure and ground state.", "Only estimates put some other structures of this formula higher, so one may still be lower. They rest on stored DFT results in our DFT code's r²SCAN+rVV10 and VASP's r²SCAN, shifted by a fit to the scale of our DFT code's r²SCAN. Only the shift depends on structures that a learned potential relaxed."]}, "run_times": {"this_property": ["Our DFT code, HSE06 single point (12 atoms, 12 k-points): 37 s on 16 vCPUs (Intel Xeon).", "Our DFT code, HSE06 DFPT permittivity and Born charges with their ground state (12 atoms, 12 k-points): 7.8 min on 16 vCPUs (Intel Xeon).", "Our DFT code, r²SCAN DFPT permittivity and Born charges with their ground state (12 atoms, 12 k-points): 1.7 min on 4 vCPUs (Intel Xeon).", "Our DFT code, r²SCAN DFPT permittivity and Born charges with their ground state (12 atoms, 36 k-points, 160-point k-mesh for the field's response in a reduced basis, 224-point k-mesh for the sum of the electric susceptibility): 2.1 min on 16 vCPUs (AMD EPYC).", "Together these used 2.9 vCPU-hours."]}}